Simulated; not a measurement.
{"formula": "CrIr3", "space_group": "Pm-3m", "property": "vacancy", "of": {"defect": "Ir vacancy", "charge": 0}, "method": {"name": "r²SCAN supercell, relaxed in a fixed cell", "program": "dft", "known_error": "In 25 pure metals the vacancy's energy was 0.3 eV from the measured one on average and up to 1.1 eV off; no alloy or metallic compound was checked, and of magnetic compounds only two oxides, whose O vacancies were 0.3 and 0.9 eV too high."}, "notes": ["It is in a ferromagnetic supercell of 48 atoms that repeats every 9.3 Å.", "In the compound the chemical potential of Ir is at most its element's, and wherever it is lower, the vacancy costs less by as much.", "The values leave out spin–orbit coupling.", "The remaining notes are on the crystal's structure and ground state.", "r²SCAN can give a metal moments that are too large, or that the real one lacks, and can choose the wrong order."], "structure": {"cell": {"a": 3.806}, "sites": [["Cr", "1a", 0, 0, 0], ["Ir", "3c", 0, 0.5, 0.5]], "relaxed_in": "r²SCAN", "starting_structure": "a calculated one from the Materials Project"}, "values": {"formation_energy_with_its_atom_put_in_its_element_eV": 2.75, "the_same_with_no_atom_moved_eV": 2.84, "element_as": "fcc Ir (space group Fm-3m)", "change_of_net_moment_muB": 0.9}, "ground_state": {"method": "r²SCAN", "program": "dft", "energy_above_hull_meV_per_atom": 0, "magnetic_order": "ferromagnetic"}, "notes_on_the_results": {"notes": ["Relaxing moves the nearest atoms: 4 Cr by 0.02 Å inwards on average; 8 Ir by 0.02 Å inwards on average.", "A learned potential (PET-OMat) gave DFT its first guess, and found no other low minimum by pushing the atoms around this vacancy."]}, "run_times": {"this_property": ["The learned potential PET-OMat, relaxations of a supercell with a vacancy (47 atoms, 1 defect position): 21 s on 16 vCPUs (Intel Xeon).", "r²SCAN relaxation in a fixed cell, 2 runs (3×3×3 k-mesh, spin-polarised, 4 steps): 4.5 min (47 atoms) and 7.4 min (48 atoms) on 16 vCPUs (AMD EPYC).", "r²SCAN single point, 2 runs (spin-polarised): 74 s (4 atoms, 2,880 k-points) and 2.0 min (47 atoms, 3×3×3 k-mesh) on 16 vCPUs (AMD EPYC).", "r²SCAN single point (4 atoms, 324 k-points, spin-polarised): 9 s on 4 vCPUs (AMD EPYC).", "r²SCAN single point (47 atoms, 240 k-points, spin-polarised): 31 min on 32 vCPUs (AMD EPYC).", "Together these used 21 vCPU-hours.", "Its runs, timed or not, include those on the perfect crystal, but not any shared ones behind its element's energy."]}}